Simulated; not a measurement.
{"formula": "ZnIn", "space_group": "P6_3/mmc", "property": "electric field gradients and quadrupole couplings", "method": {"name": "r²SCAN", "program": "dft", "known_error": "In our tests on 74 crystals, 83 quadrupole couplings of various elements lay typically 10% from the measured ones, and within 25% four times in five, though small ones can be far off."}, "notes": ["The gradients are for atoms at rest. Vzz is the tensor's principal value of largest size. A coupling is the size of eQVzz/h, for the isotope's tabulated quadrupole moment Q (Stone, IAEA, INDC(NDS)-0833, 2021).", "Spin–orbit coupling is left out, which can move the gradients at and beside In. In our tests it moved some heavy elements' by next to nothing, and Bi's in Bi₂Se₃ by over half."], "caution": "Some of these results are doubtful; see the notes after them.", "structure": {"cell": {"a": 4.385, "c": 5.063}, "sites": [["Zn", "2a", 0, 0, 0], ["In", "2c", "1/3", "2/3", 0.25]], "relaxed_in": "r²SCAN", "starting_structure": "a calculated one from the Open Quantum Materials Database"}, "values": {"sites": {"Zn": {"Vzz_1e21_V_per_m2": -2.89, "asymmetry": 0.0, "isotope": "67Zn", "quadrupole_coupling_size_MHz": 8.52, "highest_NQR_line_MHz": 2.56}, "In": {"Vzz_1e21_V_per_m2": 4.72, "asymmetry": 0.0, "Vzz_axis": "along c", "isotope": "115In", "quadrupole_coupling_size_MHz": 88.1, "highest_NQR_line_MHz": 14.7}}}, "ground_state": {"method": "r²SCAN", "program": "dft", "energy_above_hull_meV_per_atom": 23, "magnetic_order": "none"}, "notes_on_the_results": {"notes": ["By Löwdin's projections, In's p orbital along the axis of Vzz holds 0.71 electrons, and the two across it 0.85 each on average. These counts move charge from anions to cations, so they compare only between sites with like neighbours, and to about 0.03 electron. In our tests an imbalance of under 0.2 electron followed the gradient poorly.", "At Zn, a coarser mesh of k-points may change the gradient by up to a quarter, or by 0.04 × 10²¹ V/m² where it is small."]}, "run_times": {"this_property": ["r²SCAN single point with electric field gradients (4 atoms, 14,872 k-points): 10 s on 16 vCPUs (AMD EPYC).", "r²SCAN single point with electric field gradients (4 atoms, 5,776 k-points): 28 s on 4 vCPUs (AMD EPYC).", "r²SCAN single point (4 atoms, 2,925 k-points): 19 s on 4 vCPUs (AMD EPYC).", "Together these used 5.8 vCPU-minutes."]}}